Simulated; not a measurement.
{"material": "amorphous SiO₂/largely crystalline HfO₂ with an oxide layer of 75% Ge and 25% Sc", "family": "dipole layers between amorphous silica and largely crystalline hafnia", "design": {"dopant": "Ge", "codopant": "Sc", "share": 25}, "added_cations_1e14_per_cm2": {"Ge": 5.44, "Sc": 1.81}, "method": "Learned potentials made this structure. NEP89 quenched the two films, and PET-MAD relaxed them, and then, with every mass set to 25 u, melted the middle of the stack at 5000 K, held it at 3200 K for 4.5 ps, cooled it to 1400 K in 9 ps and then to 100 K, and relaxed it. r²SCAN at 500 eV (PAW, Γ point, dipole correction) then relaxed it for up to 12 steps, towards 0.12 eV/Å. Atoms tagged 0 stayed where the potentials put them, and those tagged 2 moved as one body. The undoped stacks' and crystalline oxides' values were calculated beforehand in the DFT code, with the same PAW files. A threshold shift is the vacuum step of a blank, which is the same stack with a layer of HfO₂, less this stack's.", "check_against_measurements": "This method missed its check: for six elements, differences between mean shifts were 0.32 V off, where 0.25 was allowed and predicting no change gives 0.44. That supports a large change's direction, and not its size. The other quantities are unchecked. No measured shift was compared for Ge. Measured with Sc alone, in other stacks: −0.05 V for a whole film of its oxide, with fixed charge taken out (Adachi et al., ECS Transactions 11(4), 157, 2007).", "limits": "There is no silicon channel, gate metal or fixed charge, and the layer was put at the interface by hand. The potentials have no explicit long-range electrostatics. PET-MAD's energies favour large dipoles more than r²SCAN's do, so it probably exaggerates differences between layers. The slab's free faces can set its gap. The melt's height is fixed by an assumed volume for each oxide, which the added thickness mostly repeats.", "note": "This is one small glass. Its step scatters from glass to glass by 0.6 to 1.2 V, depending on the layer, so only the mean of many is a prediction. A state's shares are as the DFT code divides it among the atoms, and another division would give other shares.", "zero_of_the_shifts": "The blank only adds HfO₂ to HfO₂, which should shift nothing, yet its vacuum step lies 0.26 ± 0.05 V from that of the stack with no layer, for an unknown cause. So the zero of these shifts is unsure by about that much, and those from the blank were mostly more negative than the measured ones. This layer's mean shift is negative from the blank and positive from the stack with no layer, so the calculation doesn't show which way it moves a threshold.", "threshold_shift_of_all_cells_V": {"mean": -0.176, "standard_error": 0.079, "cells": 125, "mean_from_the_stack_with_no_layer": 0.093}, "r2SCAN": {"vacuum_step_hafnia_less_silica_eV": -1.453, "slab_gap_eV": 3.739, "highest_filled_state_shares": {"O": 0.94, "Si": 0.0, "Hf": 0.04, "Sc": 0.02, "Ge": 0.01}, "lowest_empty_state_shares": {"O": 0.55, "Si": 0.01, "Hf": 0.14, "Sc": 0.0, "Ge": 0.29}, "threshold_shift_V": -0.338, "largest_force_left_eV_per_angstrom": 0.107, "dopants": {"Ge": {"effective_coordination_number": 3.98, "oxygen_bond_angstrom": 1.749, "share_of_its_oxygens_on_Si": 0.36, "share_of_its_oxygens_on_Hf": 0.55}, "Sc": {"effective_coordination_number": 5.23, "oxygen_bond_angstrom": 2.09, "share_of_its_oxygens_on_Si": 0.1, "share_of_its_oxygens_on_Hf": 0.9}}, "Si_O_Si_bridges": 43, "oxygens_on_one_Si": 10, "O_O_bonds": 0}, "structure_from_the_learned_potentials": {"cell_angstrom": [10.5, 10.5, 29.0], "elements": "O O Si O Si O Si O O O O Si O Si O O Si O O O O O O Si O O O O Si O O O Si Si Si O O Si O O Si O Si O O Si Si O O Si O Si Si O Si Si O O O O O O O O O O O Si O O Si Si Hf O O Hf O Hf Hf O O O O O O Hf O Hf O O O O O Hf Hf O Hf Hf O O Hf Hf O O Hf Hf Hf O O Hf O Hf O O O O O O Hf Hf O O O Hf O Hf O O O O O O O O O O O O Hf O O O Hf Hf O O O Sc O O O Ge O O O Ge Ge O Ge O O Sc O O Ge O Ge", "tags": "11100011000100101010111111001111011110100100110001010000101110011011010122222211221222221121222212211121121121211122221212121121112111112112112111111111111111111111111", "positions_angstrom": [[7.93, 3.038, 10.161], [3.029, 4.615, 12.867], [0.334, 6.163, 10.82], [10.055, 2.446, 8.982], [4.059, 4.326, 6.032], [10.076, 6.903, 7.823], [3.815, 5.591, 11.808], [6.321, 3.992, 17.855], [9.13, 8.247, 5.945], [6.52, 6.773, 7.786], [8.006, 0.011, 5.877], [4.432, 8.427, 10.994], [5.602, 4.932, 5.966], [1.937, 6.441, 5.724], [1.106, 7.079, 9.732], [5.473, 0.71, 6.614], [6.759, 5.476, 12.104], [7.048, 4.171, 8.018], [7.009, 7.073, 12.259], [9.766, 10.467, 7.73], [8.99, 0.431, 10.219], [5.501, 8.032, 9.854], [1.608, 0.643, 9.861], [2.859, 1.566, 9.434], [5.186, 3.605, 9.553], [9.521, 6.753, 11.538], [3.003, 5.303, 5.186], [2.064, 6.485, 7.349], [9.604, 10.071, 11.411], [7.561, 4.723, 13.3], [2.586, 3.144, 9.547], [7.1, 5.282, 10.514], [3.913, 1.186, 6.458], [8.226, 7.676, 11.392], [6.765, 3.985, 9.577], [4.975, 9.711, 11.89], [1.418, 6.232, 12.039], [9.46, 9.825, 6.24], [3.487, 5.423, 10.202], [7.665, 1.368, 8.071], [1.809, 9.397, 5.981], [8.075, 7.854, 9.784], [6.841, 5.403, 6.963], [6.835, 9.361, 7.99], [8.474, 9.125, 12.028], [9.554, 3.32, 10.314], [6.793, 7.977, 8.845], [0.389, 10.054, 5.456], [3.007, 0.001, 5.749], [4.03, 0.543, 11.95], [3.948, 2.685, 5.74], [3.718, 4.226, 9.13], [1.074, 7.456, 8.184], [0.328, 6.162, 5.419], [9.141, 1.09, 8.746], [9.542, 6.713, 6.297], [2.528, 10.418, 12.206], [3.537, 4.511, 7.512], [4.072, 1.17, 10.446], [4.299, 1.749, 13.024], [10.345, 4.741, 10.185], [3.166, 1.264, 7.904], [1.465, 8.93, 7.544], [9.65, 2.941, 11.898], [5.264, 4.964, 12.179], [2.218, 7.992, 5.219], [3.047, 8.891, 10.226], [6.327, 2.719, 16.819], [8.254, 5.712, 6.184], [0.406, 9.226, 10.939], [6.946, 0.243, 7.12], [1.881, 9.851, 10.815], [9.896, 8.838, 23.377], [2.892, 2.341, 21.808], [8.141, 4.745, 23.804], [8.144, 0.93, 22.288], [9.89, 2.343, 21.805], [4.643, 0.93, 22.292], [6.417, 2.758, 19.704], [9.91, 1.42, 18.26], [2.892, 7.588, 21.792], [1.144, 9.982, 23.809], [9.329, 6.909, 18.046], [8.147, 9.987, 23.81], [9.894, 5.061, 21.989], [6.394, 8.839, 23.381], [6.392, 10.315, 21.999], [1.145, 6.176, 22.272], [7.234, 2.959, 15.512], [8.018, 1.217, 20.184], [4.64, 9.986, 23.814], [2.536, 2.867, 15.038], [9.899, 7.589, 21.789], [2.894, 3.594, 23.39], [6.393, 3.597, 23.385], [8.141, 2.301, 23.761], [2.987, 7.868, 19.764], [9.892, 3.595, 23.387], [9.895, 10.315, 21.993], [2.956, 6.814, 18.067], [8.187, 0.07, 18.588], [0.031, 10.057, 14.794], [4.645, 2.299, 23.765], [0.917, 6.751, 16.715], [6.391, 7.753, 19.726], [1.144, 0.93, 22.287], [9.827, 7.953, 19.662], [3.195, 9.602, 18.188], [1.143, 7.54, 23.747], [9.989, 2.873, 19.613], [1.144, 4.739, 23.805], [2.619, 7.983, 16.314], [6.278, 9.597, 18.277], [6.459, 6.637, 18.111], [6.394, 5.062, 21.984], [8.146, 7.546, 23.743], [6.389, 2.341, 21.805], [2.895, 5.059, 21.991], [2.948, 2.669, 19.742], [8.144, 6.179, 22.27], [1.21, 8.997, 19.701], [4.645, 4.743, 23.806], [6.925, 1.624, 17.878], [2.893, 8.837, 23.38], [1.286, 1.22, 20.116], [9.517, 7.031, 15.989], [1.139, 2.296, 23.762], [4.631, 6.561, 20.197], [4.637, 3.64, 19.933], [8.102, 6.476, 20.183], [6.396, 7.592, 21.791], [4.508, 7.701, 16.28], [9.123, 8.926, 15.51], [8.137, 3.771, 19.809], [10.076, 0.404, 12.714], [8.103, 9.026, 19.939], [4.647, 7.546, 23.743], [10.028, 4.365, 18.158], [1.097, 0.06, 18.359], [2.893, 10.314, 21.996], [1.359, 3.841, 19.756], [4.689, 1.165, 19.811], [4.644, 6.178, 22.27], [1.277, 5.394, 18.269], [5.422, 5.034, 15.4], [4.026, 7.199, 11.975], [9.845, 9.48, 18.186], [8.06, 5.325, 18.377], [8.111, 5.579, 16.06], [2.557, 6.993, 14.594], [4.679, 9.009, 20.182], [3.044, 2.963, 13.373], [1.39, 9.796, 16.289], [1.649, 2.417, 12.492], [1.103, 6.488, 19.99], [0.058, 2.09, 13.092], [7.054, 4.658, 14.982], [10.229, 6.211, 14.328], [4.732, 10.174, 18.864], [3.004, 4.346, 17.474], [4.824, 2.185, 16.503], [4.874, 5.971, 17.098], [10.417, 1.667, 14.763], [2.463, 1.776, 17.851], [1.124, 6.96, 13.626], [0.771, 8.692, 13.635], [3.199, 2.819, 16.62]]}, "structure_after_r2SCAN": {"cell_angstrom": [10.5, 10.5, 29.0], "elements": "O O Si O Si O Si O O O O Si O Si O O Si O O O O O O Si O O O O Si O O O Si Si Si O O Si O O Si O Si O O Si Si O O Si O Si Si O Si Si O O O O O O O O O O O Si O O Si Si Hf O O Hf O Hf Hf O O O O O O Hf O Hf O O O O O Hf Hf O Hf Hf O O Hf Hf O O Hf Hf Hf O O Hf O Hf O O O O O O Hf Hf O O O Hf O Hf O O O O O O O O O O O O Hf O O O Hf Hf O O O Sc O O O Ge O O O Ge Ge O Ge O O Sc O O Ge O Ge", "tags": "11100011000100101010111111001111011110100100110001010000101110011011010122222211221222221121222212211121121121211122221212121121112111112112112111111111111111111111111", "positions_angstrom": [[7.938, 3.051, 10.167], [3.043, 4.612, 12.846], [0.344, 6.164, 10.817], [10.055, 2.446, 8.982], [4.059, 4.326, 6.032], [10.076, 6.903, 7.823], [3.828, 5.602, 11.799], [6.454, 3.976, 17.84], [9.13, 8.247, 5.945], [6.52, 6.773, 7.786], [8.006, 0.011, 5.877], [4.436, 8.432, 10.977], [5.602, 4.932, 5.966], [1.937, 6.441, 5.724], [1.113, 7.078, 9.728], [5.473, 0.71, 6.614], [6.77, 5.494, 12.096], [7.048, 4.171, 8.018], [7.014, 7.091, 12.233], [9.766, 10.467, 7.73], [8.99, 0.433, 10.216], [5.499, 8.024, 9.84], [1.609, 0.661, 9.866], [2.861, 1.578, 9.432], [5.191, 3.588, 9.546], [9.534, 6.76, 11.534], [3.003, 5.303, 5.186], [2.064, 6.485, 7.349], [9.624, 10.08, 11.403], [7.608, 4.755, 13.275], [2.589, 3.156, 9.547], [7.086, 5.288, 10.503], [3.913, 1.186, 6.458], [8.244, 7.688, 11.383], [6.767, 3.983, 9.576], [4.991, 9.713, 11.867], [1.45, 6.225, 12.013], [9.46, 9.825, 6.24], [3.521, 5.433, 10.189], [7.665, 1.368, 8.071], [1.809, 9.397, 5.981], [8.08, 7.863, 9.778], [6.841, 5.403, 6.963], [6.835, 9.361, 7.99], [8.496, 9.133, 12.023], [9.564, 3.325, 10.312], [6.793, 7.977, 8.845], [0.389, 10.054, 5.456], [3.007, 0.001, 5.749], [4.051, 0.544, 11.934], [3.948, 2.685, 5.74], [3.729, 4.227, 9.127], [1.074, 7.456, 8.184], [0.328, 6.162, 5.419], [9.141, 1.09, 8.746], [9.542, 6.713, 6.297], [2.549, 10.419, 12.195], [3.537, 4.511, 7.512], [4.078, 1.18, 10.435], [4.332, 1.745, 13.006], [10.349, 4.747, 10.177], [3.166, 1.264, 7.904], [1.465, 8.93, 7.544], [9.684, 2.937, 11.888], [5.277, 4.986, 12.201], [2.218, 7.992, 5.219], [3.057, 8.903, 10.208], [6.461, 2.709, 16.796], [8.254, 5.712, 6.184], [0.415, 9.232, 10.914], [6.946, 0.243, 7.12], [1.89, 9.86, 10.805], [10.052, 8.828, 23.343], [3.049, 2.33, 21.775], [8.298, 4.734, 23.77], [8.301, 0.92, 22.255], [10.047, 2.332, 21.772], [4.8, 0.92, 22.258], [6.566, 2.742, 19.68], [10.061, 1.389, 18.22], [3.049, 7.578, 21.758], [1.301, 9.972, 23.775], [9.548, 6.839, 18.04], [8.304, 9.976, 23.776], [10.051, 5.051, 21.956], [6.551, 8.829, 23.347], [6.549, 10.305, 21.966], [1.302, 6.166, 22.238], [7.348, 2.971, 15.479], [8.178, 1.204, 20.146], [4.797, 9.976, 23.781], [2.629, 2.878, 15.04], [10.056, 7.578, 21.756], [3.051, 3.584, 23.356], [6.55, 3.587, 23.351], [8.298, 2.29, 23.727], [3.142, 7.844, 19.731], [10.049, 3.585, 23.354], [10.052, 10.305, 21.96], [3.076, 6.776, 18.042], [8.331, 0.048, 18.555], [0.142, 10.053, 14.779], [4.802, 2.288, 23.732], [1.071, 6.713, 16.652], [6.554, 7.743, 19.694], [1.301, 0.919, 22.254], [9.986, 7.936, 19.636], [3.341, 9.58, 18.169], [1.3, 7.53, 23.714], [10.14, 2.836, 19.575], [1.301, 4.728, 23.772], [2.747, 7.962, 16.273], [6.422, 9.589, 18.247], [6.642, 6.633, 18.078], [6.551, 5.052, 21.95], [8.303, 7.536, 23.709], [6.546, 2.331, 21.771], [3.052, 5.049, 21.958], [3.094, 2.669, 19.711], [8.301, 6.169, 22.236], [1.368, 8.98, 19.676], [4.802, 4.733, 23.772], [7.081, 1.612, 17.838], [3.05, 8.827, 23.346], [1.424, 1.215, 20.084], [9.652, 7.007, 15.978], [1.296, 2.285, 23.728], [4.79, 6.542, 20.142], [4.788, 3.616, 19.925], [8.26, 6.47, 20.15], [6.552, 7.582, 21.757], [4.631, 7.68, 16.297], [9.273, 8.913, 15.527], [8.288, 3.756, 19.786], [10.124, 0.41, 12.692], [8.252, 9.013, 19.905], [4.804, 7.535, 23.709], [10.172, 4.305, 18.115], [1.244, 0.034, 18.334], [3.05, 10.303, 21.962], [1.501, 3.832, 19.738], [4.839, 1.142, 19.78], [4.801, 6.168, 22.237], [1.401, 5.376, 18.246], [5.532, 5.046, 15.416], [4.027, 7.211, 11.96], [9.992, 9.448, 18.169], [8.222, 5.292, 18.36], [8.244, 5.561, 16.04], [2.683, 7.03, 14.52], [4.83, 8.995, 20.16], [3.086, 2.964, 13.36], [1.526, 9.774, 16.247], [1.686, 2.411, 12.496], [1.258, 6.471, 19.972], [0.094, 2.089, 13.086], [7.153, 4.672, 14.971], [10.34, 6.204, 14.309], [4.876, 10.152, 18.838], [3.132, 4.3, 17.496], [4.954, 2.183, 16.485], [5.009, 5.957, 17.136], [10.472, 1.662, 14.758], [2.6, 1.736, 17.821], [1.219, 6.971, 13.601], [0.838, 8.694, 13.591], [3.328, 2.795, 16.605]]}, "run_times": ["melt and quench of 2 cells with the learned potential PET-MAD, 64 runs (167 atoms): 2,068 to 11,118 s each on 4 vCPUs (AMD EPYC, Intel Xeon).", "r²SCAN relaxation, 128 runs (167 atoms): 99 to 1,210 s each on 16 vCPUs (AMD EPYC, Intel Xeon).", "HSE06 single point, 4 runs (167 atoms): 429 to 736 s each on 16 vCPUs (AMD EPYC)."]}